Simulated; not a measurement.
{"formula": "C4H20MnN2O10S2", "space_group": "P-1", "property": "altermagnetism and spin splitting", "method": {"name": "r²SCAN+U+rVV10 (U = 1.7 eV on Mn)", "program": "dft", "known_error": "Its classing of a given order agreed with a second analysis for all 137 antiferromagnets in our tests, so it is as sure as the calculated order and structure."}, "notes": ["In the calculated order, spins are opposed in all of the Mn–Mn pairs at 5.41 Å and in none at 6.61 Å. The real crystal's pattern can be another.", "The remaining notes are on the crystal's structure and ground state.", "In our tests on oxides of divalent Mn or Ni, the gap in r²SCAN with a U was mostly too narrow, by up to 1.8 eV.", "r²SCAN+U+rVV10 can choose the wrong magnetic order, or give one to a crystal that really has none."], "values": {"is_altermagnet": false, "largest_spin_moment_within_a_sphere_μB": 4.29}, "structure": {"cell": {"a": 5.413, "b": 6.613, "c": 9.799, "alpha": 106.69, "beta": 96.28, "gamma": 100.02}, "sites": [["N", "2i", 0.0968, 0.9025, 0.3734], ["H", "2i", 0.0165, 0.3871, 0.5798], ["H", "2i", 0.0588, 0.1279, 0.7097], ["H", "2i", 0.1019, 0.6489, 0.8029], ["H", "2i", 0.1693, 0.4544, 0.1652], ["H", "2i", 0.2149, 0.8146, 0.5558], ["H", "2i", 0.2006, 0.2166, 0.3611], ["H", "2i", 0.2403, 0.8447, 0.3199], ["H", "2i", 0.3465, 0.1773, 0.5213], ["H", "2i", 0.4383, 0.5222, 0.7478], ["H", "2i", 0.467, 0.7713, 0.7767], ["Mn", "1a", 0, 0, 0], ["C", "2i", 0.0407, 0.785, 0.4787], ["C", "2i", 0.17, 0.1403, 0.4445], ["O", "2i", 0.0509, 0.3188, 0.1551], ["O", "2i", 0.2376, 0.1131, 0.857], ["O", "2i", 0.3423, 0.9726, 0.129], ["O", "2i", 0.3565, 0.6299, 0.7213], ["O", "2i", 0.4217, 0.688, 0.2248], ["S", "2i", 0.4767, 0.7813, 0.1004]], "relaxed_in": "r²SCAN+U+rVV10 (U = 1.7 eV on Mn)", "starting_structure": "a measured one from the Crystallography Open Database"}, "ground_state": {"method": "r²SCAN+U+rVV10", "program": "dft", "energy_above_hull_meV_per_atom": 105, "magnetic_order": "antiferromagnetic"}, "notes_on_the_results": {"notes": ["It isn't an altermagnet, since a translation takes one spin's atoms to the other's, which makes the two spins' bands the same at every k-point. None of the orders that were searched is one."]}}